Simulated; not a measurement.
{"formula": "BaAu2InGe", "space_group": "P4/nmm", "property": "electric field gradients and quadrupole couplings", "method": {"name": "r²SCAN", "program": "dft", "known_error": "These runs use's own PAW data, which differ from the ground state's."}, "notes": ["The gradients are for atoms at rest. Vzz is the tensor's principal value of largest size. A coupling is the size of eQVzz/h, for the isotope's tabulated quadrupole moment Q (Stone, IAEA, INDC(NDS)-0833, 2021). A site's number counts its element's sites in the structure's order.", "Spin–orbit coupling is left out, which can move the gradients at and beside Au and In. In our tests it moved some heavy elements' by next to nothing, and Bi's in Bi₂Se₃ by over half."], "caution": "Some of these results are doubtful; see the notes after them.", "structure": {"origin_choice": 2, "cell": {"a": 4.678, "c": 11.082}, "sites": [["Ba", "2c", 0.25, 0.25, 0.2338], ["Au", "2a", 0.75, 0.25, 0], ["Au", "2c", 0.25, 0.25, 0.6457], ["In", "2b", 0.75, 0.25, 0.5], ["Ge", "2c", 0.25, 0.25, 0.8803]], "relaxed_in": "r²SCAN", "starting_structure": "a calculated one from the Open Quantum Materials Database"}, "values": {"sites": {"Ba": {"Vzz_1e21_V_per_m2": 3.57, "asymmetry": 0.0, "isotope": "137Ba", "quadrupole_coupling_size_MHz": 20.4, "highest_NQR_line_MHz": 10.2}, "Au1": {"Vzz_1e21_V_per_m2": 1.81, "asymmetry": 0.0, "Vzz_axis": "along c", "isotope": "197Au", "quadrupole_coupling_size_MHz": 23.9, "highest_NQR_line_MHz": 11.9}, "Au2": {"Vzz_1e21_V_per_m2": -6.03, "asymmetry": 0.0, "Vzz_axis": "along c (towards a neighbouring Ge)", "isotope": "197Au", "quadrupole_coupling_size_MHz": 79.7, "highest_NQR_line_MHz": 39.9}, "In": {"Vzz_1e21_V_per_m2": -2.54, "asymmetry": 0.0, "isotope": "115In", "quadrupole_coupling_size_MHz": 47.4, "highest_NQR_line_MHz": 7.9}, "Ge": {"Vzz_1e21_V_per_m2": 1.84, "asymmetry": 0.0, "isotope": "73Ge", "quadrupole_coupling_size_MHz": 8.72, "highest_NQR_line_MHz": 1.45}}}, "ground_state": {"method": "r²SCAN", "program": "dft", "energy_above_hull_meV_per_atom": 1, "magnetic_order": "none"}, "notes_on_the_results": {"notes": ["At Au1, a coarser mesh of k-points changes the gradient by 11%.", "By Löwdin's projections in the DFT code, Au1's d orbitals hold 9.62 electrons, and dxy + dx²−y² − (dxz + dyz)/2 − dz² is +0.01, with z along the axis of Vzz; Au2's d orbitals hold 9.61 electrons, and dxy + dx²−y² − (dxz + dyz)/2 − dz² is +0.02, with z along the axis of Vzz. These counts move charge from anions to cations, so they compare only between sites with like neighbours, and to about 0.03 electron. A positive imbalance makes Vzz more positive, but uneven p orbitals, which aren't counted, often outweigh it.", "The gradient at Au1 and Au2 is less sure than the known error says. Those of linear gold(I) were 11 to 38% too small, and those of square-planar gold(III) up to 1.9 mm/s off, most of all where the measured one is near zero.", "At Ba, In and Ge, a coarser mesh of k-points may change the gradient by up to a quarter, or by 0.04 × 10²¹ V/m² where it is small."]}, "run_times": {"this_property": ["r²SCAN single point with electric field gradients (10 atoms, 1,620 k-points): 32 s on 4 vCPUs (AMD EPYC).", "r²SCAN single point with electric field gradients on a coarser k-mesh as a check (10 atoms, 768 k-points): 53 s on 4 vCPUs (Intel Xeon).", "r²SCAN single point (10 atoms, 384 k-points): 32 s on 4 vCPUs (AMD EPYC).", "Together these used 7.8 vCPU-minutes."]}}